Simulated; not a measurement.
{"formula": "Cs3Cd2PaO6", "space_group": "P-3m1", "property": "relaxed structure and formation energy", "method": {"name": "r²SCAN", "program": "dft", "known_error": "On compounds of Pa to Cm in our tests, with or without rVV10, it missed over 50 measured formation enthalpies by 0.07 to 0.08 eV per atom and 147 volumes by 2.2% on average. Its competing phases and elements may have used any of our builds. Put on one zero, their energies agreed within 0.13 meV per atom in nine of ten, but about one magnetic run in fifty ended in another state."}, "notes": ["A learned potential took the relaxation's first steps, and DFT finished it. No distortion of lower symmetry was looked for, except any that an order of spins or orbitals brings, so the crystal may be unstable against one.", "The values with spin–orbit coupling rest on a further run, with no atom moved. All the others leave it out. With Pa to Cm we haven't tested the coupling's effect on the formation energy against measurement, and it can differ much between functionals and between programs.", "The hull is built from a list of measured and predicted phases of these elements, in the same method. Most of those were relaxed by a learned potential and then loosely by DFT, which in a few left the potential's cell as it was.", "In our tests the cohesive energies of Th to Cm missed by up to 1 eV per atom.", "A label such as Cs1 counts that element's sites, in the structure's order.", "The formation energy is relative to bcc Cs, hcp Cd, tetragonal Pa and O₂ molecules.", "Our list of phases has no other structure of this formula, so none was compared.", "Few compounds of Pa have been made, so a missing competing phase is likelier than usual.", "Protactinium has no stable isotope, so this crystal is radioactive.", "Where empty 5f levels set the gap, that in r²SCAN can be far narrower than a hybrid functional's, and we haven't tested it against measurement."], "structure": {"cell": {"a": 6.562, "c": 7.713}, "sites": [["Cs", "1a", 0, 0, 0], ["Cs", "2d", "1/3", "2/3", 0.2672], ["Cd", "2d", "1/3", "2/3", 0.6979], ["Pa", "1b", 0, 0, 0.5], ["O", "6i", 0.1514, 0.8486, 0.6744]], "relaxed_in": "r²SCAN", "before_relaxation": {"source": "a calculated one from the Alexandria database", "space_group": "P-3m1", "cell": {"a": 6.633, "c": 7.805}, "sites": [["Cs", "1a", 0, 0, 0], ["Cs", "2d", "1/3", "2/3", 0.2657], ["Cd", "2d", "1/3", "2/3", 0.6965], ["Pa", "1b", 0, 0, 0.5], ["O", "6i", 0.1505, 0.8495, 0.6735]]}}, "values": {"formation_energy_eV_per_atom": -2.039, "energy_above_hull_meV_per_atom": 76, "cohesive_energy_eV_per_atom": 4.34, "band_gap_eV": 1.99, "gap_is_direct": false, "least_direct_gap_eV": 2.35, "density_g_per_cm3": 5.49, "volume_Å3_per_atom": 23.97, "magnetic_order": "none", "formation_energy_with_spin_orbit_eV_per_atom": -2.049, "band_gap_with_spin_orbit_eV": 1.9, "least_direct_gap_with_spin_orbit_eV": 2.35, "dimensions_of_bonding": 3, "is_polar": false, "nearest_neighbours_Å": {"Cd–O": 2.08, "Pa–O": 2.18, "Cs–O": 3.04}, "neighbours": {"Cs1": "6 O at 3.04 Å", "Cs2": "6 O at 3.32 Å and 1 Cd at 3.32 Å [3 more O at 3.76 Å]", "Cd": "3 O at 2.08 Å [CdO₃ trigonal plane]", "Pa": "6 O at 2.18 Å [PaO₆ octahedron, angles 86 to 94°]", "O": "1 Cd at 2.08 Å, 1 Pa at 2.18 Å and 3 Cs (1 at 3.04 and 2 at 3.32 Å)"}, "shortest_distances_of_other_pairs_Å": {"Cs–Pa": 3.86}, "lowest_mixture_of_other_formulas": [{"formula": "Cs5PaO5", "space_group": "C2/c", "share_of_atoms": 0.458, "formation_energy_eV_per_atom": -2.201, "structure_is_by_analogy": true}, {"formula": "CdO", "space_group": "Fm-3m", "share_of_atoms": 0.333, "formation_energy_eV_per_atom": -1.257, "structure_is_from": "the Materials Project"}, {"formula": "CsPaO3", "space_group": "Fd-3m", "share_of_atoms": 0.208, "formation_energy_eV_per_atom": -3.303, "structure_is_from": "our own calculations"}], "energy_above_that_mixture_meV_per_atom": 76}, "notes_on_the_results": {"notes": ["Through its 3 O, Cd shares corners with 3 Pa. Through its 6 O, Pa shares corners with 6 Cd. That count leaves out Cs.", "No moments survive from a start with parallel spins.", "The band gap is indirect, from K to Γ. The least direct gap lies at Γ."]}, "run_times": {"relaxation_and_ground_state": ["The learned potential PET-MAD, first guess at the structure, which DFT may not use (12 atoms): 8 s on 4 vCPUs (AMD EPYC).", "r²SCAN single point, 3 runs (12 atoms): from 10 s (18 k-points) to 16 s (144 k-points) on 4 vCPUs (Intel Xeon), summing to 42 s.", "r²SCAN relaxation (12 atoms, 36 k-points, 6 steps): 15 s on 4 vCPUs (Intel Xeon).", "r²SCAN single point with band energies, 4 runs (12 atoms, 36 k-points): from 12 s (bands at 12 k-points) to 19 s (bands at 55 k-points) on 4 vCPUs (Intel Xeon), summing to 60 s.", "r²SCAN+SOC single point with band energies (12 atoms, 18 k-points, bands at 11 k-points): 10 s on 16 vCPUs (AMD EPYC).", "Together these used 11 vCPU-minutes."]}}